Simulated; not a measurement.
{"formula": "ErCoC2", "space_group": "Amm2", "property": "Raman spectrum", "method": {"name": "harmonic modes at Γ, from force constants by perturbation theory in r²SCAN", "program": "Our DFT code, with our own scripts for the modes and their symmetries", "known_error": "In our tests on 8 metals, half of 23 measured Raman lines were met within 2.1%, but three were 13 to 15% off."}, "notes": ["Only a few kinds of bond are examined in naming a mode's motion, so it may also stretch others.", "The lines' areas aren't calculated.", "The k-points can move a metal's low modes far: in our tests a denser mesh raised one by half in one metal, and made a large imaginary one real in another.", "Our tests of these vibrations against measurement had no crystal with a partly filled 4f shell in the core.", "The remaining notes are on the crystal's structure and ground state.", "Er is calculated as trivalent, with its 4f electrons held in the core, so their moment and levels are left out. Its PAW file is pslibrary's, regenerated with an added f projector that was set by agreement with VASP."], "caution": "Some of these results are doubtful; see the notes after them.", "values": {"lines_allowed_by_symmetry": 9, "strongest_line_cm-1": null, "strongest_line_percent_of_area": null, "strongest_line_efficiency_1e-9_per_cm_per_sr": null, "total_efficiency_1e-9_per_cm_per_sr": null, "lines": [{"frequency_cm-1": 169, "symmetry": "B1", "kinetic_energy_and_motion": "Co 61%, Er 32%"}, {"frequency_cm-1": 171, "symmetry": "A1", "kinetic_energy_and_motion": "Co 56%, Er 33%"}, {"frequency_cm-1": 180, "symmetry": "B2", "kinetic_energy_and_motion": "Co 54%, Er 33%"}, {"frequency_cm-1": 436, "symmetry": "B1", "kinetic_energy_and_motion": "C 83%, Co 16%; shifts C₂ groups"}, {"frequency_cm-1": 497, "symmetry": "A2", "kinetic_energy_and_motion": "C 100%; turns C₂ groups"}, {"frequency_cm-1": 529, "symmetry": "A1", "kinetic_energy_and_motion": "C 79%, Co 20%; shifts C₂ groups"}, {"frequency_cm-1": 563, "symmetry": "B2", "kinetic_energy_and_motion": "C 81%, Co 19%; shifts C₂ groups"}, {"frequency_cm-1": 646, "symmetry": "B2", "kinetic_energy_and_motion": "C 96%; turns C₂ groups"}, {"frequency_cm-1": 1330, "symmetry": "A1", "kinetic_energy_and_motion": "C 99%; stretches C–C"}], "optical_modes_by_where_symmetry_allows_them": {"Raman": "A2", "Raman and infrared": "3A1 + 2B1 + 3B2"}}, "structure": {"cell": {"a": 3.499, "b": 4.456, "c": 5.933}, "sites": [["Er", "2a", 0, 0, 0], ["Co", "2b", 0.5, 0, 0.3842], ["C", "4e", 0.5, 0.1544, 0.693]], "relaxed_in": "r²SCAN", "starting_structure": "a calculated one from the Materials Project"}, "ground_state": {"method": "r²SCAN", "program": "our DFT code", "energy_above_hull_meV_per_atom": 0, "magnetic_order_without_4f_moments": "none"}, "notes_on_the_results": {"notes": ["In r²SCAN the crystal has no gap, so any laser would be in resonance.", "A separate calculation of its harmonic spectrum, by frozen waves, found no imaginary mode at its own wavevectors."]}, "run_times": {"this_property": ["Our DFT code, r²SCAN DFPT Γ-point phonons with their ground state (4 atoms, 4,500 k-points): 7.3 min on 16 vCPUs (Intel Xeon)."]}}